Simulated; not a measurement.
{"formula": "La6Ag3Ga", "space_group": "P2_1/m", "property": "electric field gradients and quadrupole couplings", "method": {"name": "r²SCAN", "program": "dft", "known_error": "In our tests on 74 crystals, 83 quadrupole couplings of various elements lay typically 10% from the measured ones, and within 25% four times in five, though small ones can be far off."}, "notes": ["The gradients are for atoms at rest. Vzz is the tensor's principal value of largest size. A coupling is the size of eQVzz/h, for the isotope's tabulated quadrupole moment Q (Stone, IAEA, INDC(NDS)-0833, 2021). A site's number counts its element's sites in the structure's order."], "values": {"sites": {"La1": {"Vzz_1e21_V_per_m2": -9.77, "asymmetry": 0.13, "isotope": "139La", "quadrupole_coupling_size_MHz": 48.7, "highest_NQR_line_MHz": 10.4}, "La2": {"Vzz_1e21_V_per_m2": -6.65, "asymmetry": 0.4, "isotope": "139La", "quadrupole_coupling_size_MHz": 33.1, "highest_NQR_line_MHz": 6.98}, "La3": {"Vzz_1e21_V_per_m2": 5.67, "asymmetry": 0.72, "isotope": "139La", "quadrupole_coupling_size_MHz": 28.2, "highest_NQR_line_MHz": 5.72}, "La4": {"Vzz_1e21_V_per_m2": 2.24, "asymmetry": 0.33, "isotope": "139La", "quadrupole_coupling_size_MHz": 11.2, "highest_NQR_line_MHz": 2.37}, "La5": {"Vzz_1e21_V_per_m2": -7.88, "asymmetry": 0.24, "isotope": "139La", "quadrupole_coupling_size_MHz": 39.3, "highest_NQR_line_MHz": 8.36}, "La6": {"Vzz_1e21_V_per_m2": -7.81, "asymmetry": 0.5, "isotope": "139La", "quadrupole_coupling_size_MHz": 38.9, "highest_NQR_line_MHz": 8.12}, "Ag1": {"Vzz_1e21_V_per_m2": 2.29, "asymmetry": 0.04}, "Ag2": {"Vzz_1e21_V_per_m2": 5.73, "asymmetry": 0.55}, "Ag3": {"Vzz_1e21_V_per_m2": 13.6, "asymmetry": 0.2}, "Ga": {"Vzz_1e21_V_per_m2": -2.47, "asymmetry": 0.68, "Vzz_axis": "at 71° to its shortest bond (to La)", "isotope": "69Ga", "quadrupole_coupling_size_MHz": 10.2, "highest_NQR_line_MHz": 5.48}}}, "structure": {"cell": {"a": 9.605, "b": 5.164, "c": 12.202, "beta": 102.86}, "sites": [["La", "2e", 0.0212, 0.25, 0.0958], ["La", "2e", 0.1558, 0.25, 0.7118], ["La", "2e", 0.3736, 0.25, 0.3648], ["La", "2e", 0.6146, 0.25, 0.1553], ["La", "2e", 0.627, 0.25, 0.8837], ["La", "2e", 0.7874, 0.25, 0.4944], ["Ag", "2e", 0.039, 0.25, 0.3592], ["Ag", "2e", 0.2801, 0.25, 0.9703], ["Ag", "2e", 0.8583, 0.25, 0.7544], ["Ga", "2e", 0.4405, 0.25, 0.6341]], "relaxed_in": "r²SCAN", "starting_structure": "a calculated one from the Alexandria database"}, "ground_state": {"method": "r²SCAN", "program": "dft", "energy_above_hull_meV_per_atom": 34, "magnetic_order": "none"}, "notes_on_the_results": {"notes": ["By Löwdin's projections, Ga's p orbital along the axis of Vzz holds 0.85 electrons, and the two across it 0.79 each on average. These counts move charge from anions to cations, so they compare only between sites with like neighbours, and to about 0.03 electron. In our tests an imbalance of under 0.2 electron followed the gradient poorly.", "At La1, La2, La3, La4, La5, La6, Ag1, Ag2 and Ag3, a coarser mesh of k-points may change the gradient by up to a quarter, or by 0.04 × 10²¹ V/m² where it is small."]}, "run_times": {"this_property": ["r²SCAN single point with electric field gradients, 2 runs (20 atoms): 33 s (320 k-points) and 40 s (150 k-points) on 16 vCPUs.", "r²SCAN single point (20 atoms, 150 k-points): 71 s on 16 vCPUs (Intel Xeon).", "Together these used 38 vCPU-minutes."]}}